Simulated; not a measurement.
{"series": "dissociative adsorption, as the crystal changes (reaction: CBr₄(g) → CBr₃* + Br*; face: (111)B-2×2; cover of the other sites: none; at two atoms of one trimer (bare As and bare As))", "what_changes": "the crystal", "about": "These values are gathered from the members' own records, and the series may have further members that aren't given here. A pair of members is compared in the methods that have both. The methods disagree on it if two put it in opposite orders, each by more than any stated margin, and it's otherwise too close to tell if one is within that margin. Signs are counted likewise. A percentage is null where the mean size is within the margin. Agreement between methods doesn't show that they're right.", "quantities": [{"quantity": "the adsorption energy, in eV", "methods_and_checks": ["Plane-wave PAW DFT on slabs in the DFT code, with no zero-point terms. A learned potential proposed the structures, r²SCAN+rVV10 converged them, and any other method is a single point on those. This sort of step missed our check against measurements. Against 3 measured activation energies of hydrides' and HCl's sticking on Si(001) and Ge(001), with zero-point terms added and the lowest of our mechanisms for each, r²SCAN+rVV10 was off by 0.33 eV on average (98% of their mean size), and too low in each. On the same structures the error was 0.26 eV (77%) in HSE06-D3(BJ), 0.21 eV (62%) in rev-vdW-DF2, 0.19 eV (57%) in RPBE. An apparent activation energy of sticking is only a rough measure of the saddle's energy from the gas. RPBE has no dispersion term, so can put a state that dispersion binds, as it does a large adsorbed molecule, far too high. The methods' agreement is therefore also counted without it."], "members": [{"member": "GaAs", "note": "Its own record lists a doubt.", "r²SCAN+rVV10": -0.55, "HSE06-D3(BJ)": -0.75, "rev-vdW-DF2": -0.52, "RPBE": 0.08}, {"member": "InAs", "note": "Its own record lists a doubt. ", "r²SCAN+rVV10": -0.63, "HSE06-D3(BJ)": -0.86, "rev-vdW-DF2": -0.56, "RPBE": 0.33}], "agreement": {"margin": 0.03, "all methods but RPBE": {"on_each_member's_sign": {"agree": 2, "disagree": 0}, "on_each_pair's_order": {"agree": 1, "disagree": 0}}, "all methods": {"on_each_member's_sign": {"agree": 0, "disagree": 2}, "on_each_pair's_order": {"agree": 0, "disagree": 1}}, "HSE06-D3(BJ) against r²SCAN+rVV10": {"on_each_member's_sign": {"agree": 2, "disagree": 0}, "on_each_pair's_order": {"agree": 1, "disagree": 0}, "mean_difference": -0.215, "mean_absolute_difference_as_percent_of_the_mean_size": 36.4, "mean_absolute_difference_in_changes_between_members_as_percent_of_their_mean_size": 37.5}, "rev-vdW-DF2 against r²SCAN+rVV10": {"on_each_member's_sign": {"agree": 2, "disagree": 0}, "on_each_pair's_order": {"agree": 1, "disagree": 0}, "mean_difference": 0.05, "mean_absolute_difference_as_percent_of_the_mean_size": 8.5, "mean_absolute_difference_in_changes_between_members_as_percent_of_their_mean_size": 50.0}, "RPBE against r²SCAN+rVV10": {"on_each_member's_sign": {"agree": 0, "disagree": 2}, "on_each_pair's_order": {"agree": 0, "disagree": 1}, "mean_difference": 0.795, "mean_absolute_difference_as_percent_of_the_mean_size": 134.7, "mean_absolute_difference_in_changes_between_members_as_percent_of_their_mean_size": 412.5}}}, {"quantity": "the reaction energy, in eV", "methods_and_checks": ["Plane-wave PAW DFT on slabs in the DFT code, with no zero-point terms. A learned potential proposed the structures, r²SCAN+rVV10 converged them, and any other method is a single point on those. This sort of step missed our check against measurements. Against 3 measured activation energies of hydrides' and HCl's sticking on Si(001) and Ge(001), with zero-point terms added and the lowest of our mechanisms for each, r²SCAN+rVV10 was off by 0.33 eV on average (98% of their mean size), and too low in each. On the same structures the error was 0.26 eV (77%) in HSE06-D3(BJ), 0.21 eV (62%) in rev-vdW-DF2, 0.19 eV (57%) in RPBE. An apparent activation energy of sticking is only a rough measure of the saddle's energy from the gas. RPBE has no dispersion term, so can put a state that dispersion binds, as it does a large adsorbed molecule, far too high. The methods' agreement is therefore also counted without it."], "members": [{"member": "GaAs", "note": "Its own record lists a doubt.", "r²SCAN+rVV10": -0.92, "HSE06-D3(BJ)": -1.29, "rev-vdW-DF2": -0.86, "RPBE": 0.37}, {"member": "InAs", "note": "Its own record lists a doubt. ", "r²SCAN+rVV10": -1.3, "HSE06-D3(BJ)": -1.64, "rev-vdW-DF2": -1.19, "RPBE": -0.03}], "agreement": {"margin": 0.03, "all methods but RPBE": {"on_each_member's_sign": {"agree": 2, "disagree": 0}, "on_each_pair's_order": {"agree": 1, "disagree": 0}}, "all methods": {"on_each_member's_sign": {"agree": 0, "disagree": 1, "too_close_to_tell": 1}, "on_each_pair's_order": {"agree": 1, "disagree": 0}}, "HSE06-D3(BJ) against r²SCAN+rVV10": {"on_each_member's_sign": {"agree": 2, "disagree": 0}, "on_each_pair's_order": {"agree": 1, "disagree": 0}, "mean_difference": -0.355, "mean_absolute_difference_as_percent_of_the_mean_size": 32.0, "mean_absolute_difference_in_changes_between_members_as_percent_of_their_mean_size": 7.9}, "rev-vdW-DF2 against r²SCAN+rVV10": {"on_each_member's_sign": {"agree": 2, "disagree": 0}, "on_each_pair's_order": {"agree": 1, "disagree": 0}, "mean_difference": 0.085, "mean_absolute_difference_as_percent_of_the_mean_size": 7.7, "mean_absolute_difference_in_changes_between_members_as_percent_of_their_mean_size": 13.2}, "RPBE against r²SCAN+rVV10": {"on_each_member's_sign": {"agree": 0, "disagree": 1, "too_close_to_tell": 1}, "on_each_pair's_order": {"agree": 1, "disagree": 0}, "mean_difference": 1.28, "mean_absolute_difference_as_percent_of_the_mean_size": 115.3, "mean_absolute_difference_in_changes_between_members_as_percent_of_their_mean_size": 5.3}}}]}